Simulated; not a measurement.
{"formula": "Sr3Fe2O5", "space_group": "Immm", "property": "electric field gradients and quadrupole couplings", "method": {"name": "r²SCAN+U (U = 2.5 eV on Fe)", "program": "dft", "known_error": "In our tests on 74 crystals, none a known magnet or with a U, 83 quadrupole couplings lay typically 10% from the measured ones, but small ones can be far off, and in four salts with nearly degenerate d orbitals Fe's Mössbauer splittings were mostly 1.6 to 3 times too large."}, "notes": ["The gradients are for atoms at rest. Vzz is the tensor's principal value of largest size. A coupling is the size of eQVzz/h, for the isotope's tabulated quadrupole moment Q (Stone, IAEA, INDC(NDS)-0833, 2021). A site's number counts its element's sites in the structure's order.", "The gradients are those of the magnetic state, whose order, uneven filling of the orbitals or slight distortion can give a site a gradient or an asymmetry that the structure's symmetry forbids. Where it makes a site's atoms differ, the largest is given. An NQR line leaves out the hyperfine field of that order, which would split it.", "The remaining notes are on the crystal's structure and ground state.", "In our tests on oxides, the gap in r²SCAN with a U missed measured ones by 0.5 eV on average, and was about as often too wide as too narrow.", "r²SCAN+U can choose the wrong magnetic order, or give one to a crystal that really has none."], "caution": "Some of these results are doubtful; see the notes after them.", "structure": {"cell": {"a": 3.501, "b": 3.971, "c": 20.941}, "sites": [["Sr", "2a", 0, 0, 0], ["Sr", "4i", 0, 0, 0.1878], ["Fe", "4i", 0, 0, 0.4036], ["O", "2c", 0.5, 0.5, 0], ["O", "4i", 0, 0, 0.3073], ["O", "4j", 0.5, 0, 0.0956]], "relaxed_in": "r²SCAN+U (U = 2.5 eV on Fe)", "starting_structure": "a calculated one from the Materials Project"}, "values": {"sites": {"Sr1": {"Vzz_1e21_V_per_m2": -4.88, "asymmetry": 0.28, "isotope": "87Sr", "quadrupole_coupling_size_MHz": 36.0, "highest_NQR_line_MHz": 5.96}, "Sr2": {"Vzz_1e21_V_per_m2": -1.05, "asymmetry": 0.03, "isotope": "87Sr", "quadrupole_coupling_size_MHz": 7.73, "highest_NQR_line_MHz": 1.29}, "Fe": {"Vzz_1e21_V_per_m2": 4.66, "asymmetry": 0.08}, "O1": {"Vzz_1e21_V_per_m2": -5.58, "asymmetry": 0.72, "Vzz_axis": "along b", "isotope": "17O", "quadrupole_coupling_size_MHz": 3.46, "highest_NQR_line_MHz": 0.957}, "O2": {"Vzz_1e21_V_per_m2": -2.21, "asymmetry": 0.89, "Vzz_axis": "along b", "isotope": "17O", "quadrupole_coupling_size_MHz": 1.37, "highest_NQR_line_MHz": 0.368}, "O3": {"Vzz_1e21_V_per_m2": -5.19, "asymmetry": 0.7, "Vzz_axis": "along c", "isotope": "17O", "quadrupole_coupling_size_MHz": 3.21, "highest_NQR_line_MHz": 0.892}}}, "ground_state": {"method": "r²SCAN+U", "program": "dft", "energy_above_hull_meV_per_atom": 15, "magnetic_order": "antiferromagnetic"}, "notes_on_the_results": {"notes": ["By Löwdin's projections, O1's p orbital along the axis of Vzz holds 1.76 electrons, and the two across it 1.68 each on average; O2's p orbital along the axis of Vzz holds 1.71 electrons, and the two across it 1.67 each on average; O3's p orbital along the axis of Vzz holds 1.75 electrons, and the two across it 1.68 each on average. These counts move charge from anions to cations, so they compare only between sites with like neighbours, and to about 0.03 electron. So small an imbalance says little about the gradient.", "Where the asymmetry is near 1, Vzz's sign and axis say little.", "The remaining notes are on the crystal's structure and ground state.", "The lowest calculated mixture of competing phases rests on the fitted energy of Fe, with which that metal's compounds are usually off by 0.1 eV for each of its atoms, and seldom by over 0.3. Alloys and other metal-rich compounds of Fe are left out in r²SCAN+U, and one of them might lower the mixture.", "The electrons with a U may settle in several states, and this is the lowest that a search found in this cell."]}, "run_times": {"this_property": ["r²SCAN+U single point with electric field gradients (20 atoms, 162 k-points, spin-polarised): 13 s on 16 vCPUs (AMD EPYC).", "r²SCAN+U single point (20 atoms, 162 k-points, spin-polarised): 17 s on 16 vCPUs (AMD EPYC).", "Together these used 8.0 vCPU-minutes."]}}